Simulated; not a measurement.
{"formula": "MnAt2O6", "space_group": "P2_1", "property": "refractive index and optical absorption", "method": {"name": "r²SCAN+U by independent particles, moved to HSE06's gap, without excitons, local fields, phonons or spin–orbit coupling", "program": "dft", "known_error": "In our test on PbTe, whose gap spin–orbit coupling nearly closes, this method falsely made it a solar cell of 28% efficiency."}, "notes": ["In a magnet one shift for all transitions is crude, and those within an ion's own shell, which colour many such crystals, are missing. If p, d or f levels of At form a band edge, spin–orbit coupling mixes them, which can brighten a weak or forbidden transition, though not one that parity forbids.", "The onsets share the error of HSE06's gap. In our tests on 44 magnetic insulators of 3d metals, HSE06 missed the measured gap, mostly an edge of absorption, by 0.7 eV on average, and was usually too wide.", "Coordinates of k are in the reciprocal axes of the conventional cell.", "The remaining notes are on the crystal's structure and ground state.", "Nearly all the compounds of At from which the hull is built are copies of like elements' compounds, so a missing competing phase is likelier than usual.", "Spin–orbit coupling, left out unless a result names it, is strong in At. In our r²SCAN tests it raised four astatides' formation energies by 0.2 eV per At atom, lowered KAtF₄'s by as much, and narrowed the astatides' gaps by up to 0.9 eV.", "In our tests on oxides, the gap in r²SCAN with a U missed measured ones by 0.5 eV on average, and was about as often too wide as too narrow.", "With spin–orbit coupling a gap in r²SCAN+U is usually too narrow, so it needn't be nearer the real one than the gap without.", "r²SCAN+U can choose the wrong magnetic order, or give one to a crystal that really has none."], "caution": "Some of these results are doubtful; see the notes after them.", "structure": {"cell": {"a": 5.628, "b": 4.839, "c": 9.661, "beta": 90.31}, "sites": [["Mn", "2a", 0.2364, 0, 0.2445], ["At", "2a", 0.2602, 0.5258, 0.5674], ["At", "2a", 0.263, 0.0349, 0.9004], ["O", "2a", 0.0298, 0.2397, 0.3916], ["O", "2a", 0.099, 0.2739, 0.7641], ["O", "2a", 0.1266, 0.2138, 0.0637], ["O", "2a", 0.367, 0.7776, 0.4187], ["O", "2a", 0.4454, 0.7593, 0.095], ["O", "2a", 0.4467, 0.7323, 0.707]], "relaxed_in": "r²SCAN+U (U = 1.7 eV on Mn)", "starting_structure": "a guess, made by putting other elements into another crystal's structure, with its cell estimated from like compounds, by learned potentials and a fit to DFT's volumes"}, "values": {"refractive_index_at_long_wavelengths": 2.34, "electronic_permittivity": 5.49, "refractive_index_at_589_nm": 2.51, "refractive_index_at_589_nm_by_polarisation": {"along b": 2.33, "along a": 2.57, "along c": 2.61}, "birefringence_at_long_wavelengths": 0.218, "birefringence_at_589_nm": 0.284, "abbe_number": null, "onset_of_direct_absorption_at_1_per_μm_eV": 2.73, "onset_above_band_gap_eV": 0.07, "onset_of_direct_absorption_at_10_per_μm_eV": 2.95, "direct_absorption_at_589_nm_per_μm": 0, "efficiency_of_an_ideal_solar_cell_0.5_μm_thick_by_direct_absorption_percent": 8.1}, "ground_state": {"method": "r²SCAN+U", "program": "dft", "energy_above_hull_meV_per_atom": 31, "magnetic_order": "antiferromagnetic"}, "notes_on_the_results": {"notes": ["Spin–orbit coupling takes much of r²SCAN+U's gap, so this spectrum, which lacks it, may be far from the real one.", "Every transition is moved up by 0.74 eV, which makes the least direct gap 2.72 eV, as in HSE06. The band gap in HSE06 is 2.65 eV, and without phonons nothing is absorbed between the two.", "The transition across r²SCAN+U's least direct gap, at a point near k = (0.37, 0, 0), is weak: its Kane energy 2|p|²/m is 0.26 eV, as a mean over polarisations. The first transition at that point whose mean Kane energy is 1 eV or more lies 2.65 eV higher.", "The polarisations' onsets lie close together: their spread, from where one reaches 1 per μm to where all do, is 0.03 eV.", "Up to 10 eV, the mean ε₂, smoothed by 0.1 eV, has peaks of 2.7 at 3.3 eV and 7.0 at 6.5 eV.", "The mean index rises by 0.1997 from 656 to 486 nm, for an Abbe number of 7.6, which doesn't count, since the crystal absorbs at or near those wavelengths.", "Sunlight (AM1.5G) offers 4.5 mA/cm² above the band gap of 2.65 eV, of which a film 500 nm thick on a mirror, with no reflection at its front, absorbs 3.7 by direct transitions. With only the radiative loss of a perfect absorber with that gap, a film's efficiency would be 8.1%.", "Spin–orbit coupling, which is left out, narrows the band gap by an estimated 0.98 eV, and may move the onsets by as much. The absorption at 589 nm could then be much stronger. A solar cell's efficiency could be far from this one."]}, "run_times": {"this_property": ["HSE06 single point with band energies (18 atoms, 32 k-points, bands at 10 k-points, spin-polarised): 3.2 min on 16 vCPUs (Intel Xeon).", "r²SCAN+U single point with independent-particle optics, 2 runs (18 atoms, 144 k-points, spin-polarised): 2.4 min (1 k-point for the optics, 37 empty bands) and 36 min (66 empty bands, k·p interpolation between the k-points) on 16 vCPUs (Intel Xeon).", "Together these used 11 vCPU-hours."]}}